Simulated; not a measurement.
{"formula": "TaWIr6", "space_group": "P4/mmm", "property": "relaxed structure and formation energy", "method": {"name": "r²SCAN", "program": "dft", "known_error": "On alloys and other crystals with few anions or none in our tests, it missed measured formation enthalpies by 0.05 eV per atom and volumes by 1.5% on average. Its competing phases and elements may have used any of our builds. Put on one zero, their energies agreed within 0.13 meV per atom in nine of ten, but about one magnetic run in fifty ended in another state."}, "notes": ["A learned potential took the relaxation's first steps, and DFT finished it. No distortion of lower symmetry was looked for, except any that an order of spins or orbitals brings, so the crystal may be unstable against one.", "The values with spin–orbit coupling rest on a further run, with no atom moved. All the others leave it out.", "The hull is built from a list of measured and predicted phases of these elements, in the same method. Most of those were relaxed by a learned potential and then loosely by DFT, which in a few left the potential's cell as it was.", "In our tests the cohesive energies of 22 transition metals missed by 0.4 eV per atom on average, and a compound carries its elements' errors in proportion.", "The states at the Fermi level are averaged over about 0.1 eV.", "A label such as Ir1 counts that element's sites, in the structure's order.", "The formation energy is relative to bcc Ta, bcc W and fcc Ir."], "values": {"formation_energy_eV_per_atom": -0.53, "energy_above_hull_meV_per_atom": 31, "cohesive_energy_eV_per_atom": 7.86, "band_gap_eV": 0.0, "states_at_fermi_level_per_eV_per_atom": 0.38, "unenhanced_sommerfeld_coefficient_mJ_per_K2_per_mol_of_atoms": 0.9, "density_g_per_cm3": 21.5, "volume_Å3_per_atom": 14.66, "magnetic_order": "none", "formation_energy_with_spin_orbit_eV_per_atom": -0.526, "band_gap_with_spin_orbit_eV": 0.0, "states_at_fermi_level_with_spin_orbit_per_eV_per_atom": 0.37, "dimensions_of_bonding": 3, "is_polar": false, "nearest_neighbours_Å": {"Ir–Ir": 2.71, "W–Ir": 2.73, "Ta–Ir": 2.75}, "neighbours": {"Ta": "12 Ir (4 at 2.75 and 8 at 2.77 Å) [cuboctahedron]", "W": "12 Ir (8 at 2.73 and 4 at 2.75 Å) [cuboctahedron]", "Ir1": "8 Ir at 2.75 Å, 2 Ta at 2.75 Å and 2 W at 2.75 Å [cuboctahedron]", "Ir2": "8 Ir (2 at 2.71, 4 at 2.75 and 2 at 2.79 Å), 2 W at 2.73 Å and 2 Ta at 2.77 Å [cuboctahedron]"}, "shortest_distances_of_other_pairs_Å": {"Ta–Ta": 3.88, "W–W": 3.88, "Ta–W": 3.89}, "lowest_mixture_of_other_formulas": [{"formula": "TaIr3", "space_group": "Pm-3m", "share_of_atoms": 0.5, "formation_energy_eV_per_atom": -0.751, "structure_is_from": "the Materials Project"}, {"formula": "WIr3", "space_group": "P6_3/mmc", "share_of_atoms": 0.5, "formation_energy_eV_per_atom": -0.367, "structure_is_from": "the Materials Project"}], "energy_above_that_mixture_meV_per_atom": 29}, "structure": {"cell": {"a": 5.495, "c": 3.883}, "sites": [["Ta", "1a", 0, 0, 0], ["W", "1c", 0.5, 0.5, 0], ["Ir", "2f", 0, 0.5, 0], ["Ir", "4k", 0.2536, 0.2536, 0.5]], "relaxed_in": "r²SCAN", "before_relaxation": {"source": "a calculated one from the Alexandria database", "space_group": "P4/mmm", "cell": {"a": 5.537, "c": 3.904}, "sites": [["Ta", "1a", 0, 0, 0], ["W", "1c", 0.5, 0.5, 0], ["Ir", "2f", 0, 0.5, 0], ["Ir", "4k", 0.2534, 0.2534, 0.5]]}}, "notes_on_the_results": {"notes": ["The crystal lies 31 meV per atom above another structure of this formula, one from OQMD in space group P-6m2. That structure has a formation energy of −0.561 eV per atom and 14.6 Å³ per atom, and is listed with 8 atoms in its primitive cell. On its own mesh of k-points, that structure's gap is zero in r²SCAN.", "No lower state came from starting with parallel spins."]}, "run_times": {"relaxation_and_ground_state": ["The learned potential PET-MAD, first guess at the structure, which DFT may not use (8 atoms): 13 s on 4 vCPUs (AMD EPYC).", "r²SCAN single point, 5 runs (8 atoms): from 8 s (300 k-points, spin-polarised, light settings) to 13 s (300 k-points, light settings) on 4 vCPUs, summing to 51 s.", "r²SCAN relaxation (8 atoms, 300 k-points, 5 steps): 14 s on 4 vCPUs (Intel Xeon).", "r²SCAN single point with band energies (8 atoms, 350 k-points, bands at 194 k-points): 24 s on 4 vCPUs (Intel Xeon).", "r²SCAN single point with density of states (8 atoms, 250 k-points, 2,000-point k-mesh for the density of states): 24 s on 4 vCPUs (Intel Xeon).", "r²SCAN+SOC single point with density of states (8 atoms, 250 k-points, 2,000-point k-mesh for the density of states): 50 s on 16 vCPUs (Intel Xeon).", "Together these used 22 vCPU-minutes."]}}